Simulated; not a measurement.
{"formula": "Tl2MgCl3F", "space_group": "Immm", "property": "effective masses", "method": {"name": "r²SCAN+rVV10 without spin–orbit coupling or phonons, as the bare bands' conductivity masses, averaged over each edge's carriers at 300 K", "program": "The DFT code and BoltzTraP2 26.3.1", "known_error": "Without spin–orbit coupling, masses in compounds of Tl, Pb, Bi, Po or At can be far off, and in our tests on two lead chalcogenides were about four times the measured ones or more."}, "notes": ["A carrier's mass is the harmonic mean over directions.", "The distance to the next band is the least at one k-point, among the states within 0.1 eV of the edge.", "Spin–orbit coupling on its heavy atoms can change the masses markedly.", "Values are capped at 50 mₑ. A heavier mass is only rough, and the interpolation's noise can make it far too light.", "Coordinates of k are in the reciprocal axes of the conventional cell.", "The remaining notes are on the crystal's structure and ground state.", "Without spin–orbit coupling, the gap in r²SCAN+rVV10 of a halide of Tl or Pb is typically about 10% too narrow.", "With spin–orbit coupling a gap in r²SCAN+rVV10 is usually too narrow, so it needn't be nearer the real one than the gap without."], "structure": {"cell": {"a": 3.876, "b": 5.126, "c": 16.587}, "sites": [["Tl", "4i", 0, 0, 0.3484], ["Mg", "2a", 0, 0, 0], ["Cl", "2d", 0.5, 0, 0.5], ["Cl", "4i", 0, 0, 0.1532], ["F", "2b", 0, 0.5, 0.5]], "relaxed_in": "r²SCAN+rVV10", "starting_structure": "a calculated one from the Alexandria database"}, "values": {"electron_mass_mₑ": 0.39, "electron_masses_by_direction_mₑ": {"along a": 0.21, "along b": 0.34, "along c": 33}, "electron_density_of_states_mass_mₑ": 1.1, "effective_density_of_conduction_states_at_300_K_per_cm3": 2.9e+19, "conduction_bottom_at": "zone-boundary point k = (0.5, 0, 0.5)", "distance_to_the_next_conduction_band_eV": 0.75, "hole_mass_mₑ": 0.67, "hole_masses_by_direction_mₑ": {"along b": 0.33, "along a": 0.69, "along c": "over 50"}, "hole_density_of_states_mass_mₑ": 1.7, "effective_density_of_valence_states_at_300_K_per_cm3": 5.5e+19, "valence_top_at": "near k = (0, 0.5, 0)", "distance_to_the_next_valence_band_eV": 0.13}, "ground_state": {"method": "r²SCAN+rVV10", "program": "dft", "energy_above_hull_meV_per_atom": 43, "magnetic_order": "none"}, "notes_on_the_results": {"notes": ["Holes, whose edge lies at a point near k = (0, 0.5, 0): 0.33 mₑ along b, 0.69 along a and 100 along c, with a harmonic mean of 0.67. Their density-of-states mass, with all bands and valleys, is 1.68 mₑ. At the edge's own wavevector, the next band lies 0.20 eV lower. Among the states within 0.1 eV of the edge, that vertical distance falls to about 0.13 eV."]}, "run_times": {"this_property": ["r²SCAN+rVV10 single point with band energies, 2 runs (7 atoms, 64 k-points): 10 s (bands at 65 k-points) and 10 s (bands at 1 k-point) on 4 vCPUs (Intel Xeon).", "r²SCAN+rVV10 single point with band energies, 5 runs (7 atoms, 64 k-points): from 8 s (bands at 256 k-points) to 16 s (bands at 240 k-points) on 16 vCPUs (Intel Xeon), summing to 61 s.", "BoltzTraP2, band interpolation and Boltzmann transport (7 atoms, 3 bands, 779 irreducible k-points): 20 s on 4 vCPUs (AMD EPYC).", "Together these used 19 vCPU-minutes."]}}